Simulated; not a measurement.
{"formula": "MgHg2Se3", "space_group": "Imm2", "property": "piezoelectric response", "method": {"name": "r²SCAN+rVV10, from the Berry phases and stresses of strained cells, the Born charges and the vibrations at Γ, at 0 K, with the response to a field in r²SCAN", "program": "dft", "known_error": "In our tests of r²SCAN on three crystals like wurtzite, d₃₃ was 2 to 20% from the measured one, and a soft crystal's coefficients, or those whose electrons' and atoms' parts largely cancel, can be much further off."}, "notes": ["The coefficients are the independent ones of one domain, in Voigt's notation, with x along a and y in the plane of a and b. e is for a held strain, and d for a free crystal.", "The values leave out spin–orbit coupling."], "caution": "The crystal's structure or ground state is in some doubt; see the notes after the results.", "values": {"largest_longitudinal_e_C_per_m2": 0.38, "largest_longitudinal_d_pC_per_N": 9.4, "largest_shear_d_pC_per_N": 17.2, "size_of_hydrostatic_d_pC_per_N": 0.1, "largest_longitudinal_g_mV_m_per_N": 68.2, "largest_thickness_coupling_k2_percent": 1.3, "largest_shear_thickness_coupling_k2_percent": 3.7, "largest_clamped_film_e31f_C_per_m2": 0.44, "largest_harvesting_figure_GPa": 1.5, "e_C_per_m2": {"e15": -0.32, "e24": 0.32, "e31": -0.38, "e32": 0.3, "e33": 0.07}, "d_pC_per_N": {"d15": -15.4, "d24": 15.4, "d31": -10.8, "d32": 5.6, "d33": 5.4}, "elastic_constants_GPa": {"C11": 77.1, "C12": 34.2, "C13": 47.9, "C22": 74.7, "C23": 46.1, "C33": 60.8, "C44": 20.7, "C55": 20.9, "C66": 7.6}}, "structure": {"cell": {"a": 4.312, "b": 12.858, "c": 6.047}, "sites": [["Mg", "2a", 0, 0, 0], ["Hg", "4d", 0, 0.3346, 0.0052], ["Se", "2b", 0, 0.5, 0.271], ["Se", "4d", 0, 0.162, 0.2475]], "relaxed_in": "r²SCAN+rVV10", "starting_structure": "a calculated one from the Alexandria database"}, "ground_state": {"method": "r²SCAN+rVV10", "program": "dft", "energy_above_hull_meV_per_atom": 36, "magnetic_order": "none"}, "notes_on_the_results": {"notes": ["The longitudinal e is largest in size along (x, y, z) = (0.83, 0.00, 0.56), at −0.38 C/m². Of that, +0.90 comes from the electrons with the atoms held, and −1.28 from the atoms' shifts.", "A plate's most nearly longitudinal thickness vibration has a coupling k² of up to 1.3%, with the plate's normal along (x, y, z) = (0.00, 0.80, 0.61). Along it, the static permittivity with the cell held is 14.9, and the stiffness against stretching is 79 GPa. A shear thickness vibration's k² is up to 3.7%, with the normal along (x, y, z) = (0.49, 0.49, 0.72).", "In a film that its substrate holds in the plane, the transverse coefficient e₃₁,f, which is the charge on its faces for a stretch in the plane, is up to 0.44 C/m² in size, with the film's normal along c. The harvesting figure e₃₁,f²/ε is up to 1.5 GPa, with the normal along c, where the film's relative permittivity is 14.8.", "In size, the largest longitudinal d is 9.4 pC/N, along (x, y, z) = (0.00, 0.74, 0.67). The largest voltage coefficient g of a plate with electrodes on its faces, which is d over the free crystal's permittivity, both along its normal, is 68.2 mV m/N, along (x, y, z) = (0.00, 0.74, 0.67). The largest shear coefficient of any cut is 17.2 pC/N in size, with the field along (x, y, z) = (0.52, 0.40, 0.76), and the shear in a plane that contains the field. The hydrostatic coefficient, which is the polarisation that an equal pressure on all sides gives, is 0.1 pC/N in size. For a field along the polar axis, in whichever sense gives the larger result, the least of the three principal strain coefficients is −5.6 pC/N.", "The remaining notes are on the crystal's structure and ground state.", "In r²SCAN+rVV10, a gap as narrow as this crystal's is often half the real one, or less."]}, "run_times": {"this_property": ["r²SCAN+rVV10 finite-difference Γ-point phonons with their ground state (6 atoms, 240 k-points): 4.7 min on 16 vCPUs (Intel Xeon).", "r²SCAN DFPT permittivity and Born charges with their ground state (6 atoms, 240 k-points, 2,592-point k-mesh for the field's response in a reduced basis): 39 min on 16 vCPUs (Intel Xeon).", "r²SCAN+rVV10 single point with Berry-phase polarisation, 7 runs (6 atoms, 11×11×11 k-mesh): 46 s to 2.1 min each on 16 vCPUs, summing to 9.5 min.", "Together these used 14 vCPU-hours."]}}